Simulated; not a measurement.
{"formula": "HfPt3Zn2", "space_group": "P-3m1", "property": "Bader charges", "method": {"name": "r²SCAN, with Bader's analysis of the density", "program": "our DFT code", "known_error": "In our tests on over 100 crystals, our DFT code's and VASP's mean charges of an element differed by 0.01 e in the median, and by about 0.3 e at most, in perchlorates, where our DFT code's match a calculation with all the electrons."}, "notes": ["Sites are numbered by element in the order of the structure's list, and are given only where an element's atoms differ by 0.05 e or more.", "A Bader charge is not an oxidation state: in a salt it's usually smaller, and in an alloy it also counts how the atoms share the space.", "Our own script averages the atoms' charges, and gives any maximum of the density on a bond between two like atoms of a non-metal or metalloid to those atoms.", "Electrons between the atoms, as in an electride, count as an atom's unless the density has a maximum there.", "The values leave out spin–orbit coupling."], "values": {"mean_charges_e": {"Hf": 1.95, "Pt": -1.04, "Zn": 0.58}, "charges_of_unlike_sites_e": {"Pt1": -1.09, "Pt2": -0.79, "Pt3": -1.23, "Zn1": 0.51, "Zn2": 0.67, "Zn3": 0.57}, "mean_basin_volumes_Å3": {"Hf": 11.8, "Pt": 20.1, "Zn": 10.8}}, "structure": {"cell": {"a": 4.432, "c": 11.013}, "sites": [["Hf", "2d", "1/3", "2/3", 0.1737], ["Pt", "2c", 0, 0, 0.2689], ["Pt", "2d", "1/3", "2/3", 0.4221], ["Pt", "2d", "1/3", "2/3", 0.9216], ["Zn", "1a", 0, 0, 0], ["Zn", "1b", 0, 0, 0.5], ["Zn", "2d", "1/3", "2/3", 0.6647]], "relaxed_in": "r²SCAN", "starting_structure": "a calculated one from the Alexandria database"}, "ground_state": {"method": "r²SCAN", "program": "our DFT code", "energy_above_hull_meV_per_atom": 75, "magnetic_order": "none"}, "run_times": {"this_property": ["Our DFT code, r²SCAN single point with Bader charges (12 atoms, 605 k-points): 67 s on 4 vCPUs (Intel Xeon)."]}}